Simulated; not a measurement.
{"formula": "La2GaN3", "space_group": "C2/c", "property": "point defect", "of": {"defect": "La on Ga's site"}, "method": {"name": "r²SCAN supercell at one k-point, searched from several starting structures in PBEsol, corrected for its size, and set against HSE06's band edges", "program": "VASP 6.6.1, with our DFT code for the band edges and the permittivity, and pydefect 0.10.1 for the correction"}, "notes": ["Charges from +2 to −2 were calculated, in a supercell of 72 atoms whose images lie 10.2 Å apart. There, at one mean-value k-point, away from Γ, VASP relaxed 17 defect structures with PBEsol, and then, with r²SCAN, the best at each charge that the defect held. A relaxation stops, often at its first step in the second functional, once it is predicted to gain under 4 meV more in the first or 8 meV in the second, and that gain is counted. One that runs out of steps may have up to 50 meV left. The size correction (after Kumagai and Oba) uses a static permittivity of 35 to 42 by axis.", "The remaining notes are on the crystal's structure and ground state.", "The gap in r²SCAN is typically 20 to 30% too narrow, by our tests."], "caution": "Some of these results are doubtful; see the notes after them.", "values": {"host_band_gap_eV": 2.63, "stable_charges": [2, 1, 0, -2], "transition_levels": [{"charges": "+2/+1", "above_valence_band_eV": 0.29, "below_conduction_band_eV": 2.34}, {"charges": "+1/0", "above_valence_band_eV": 0.78, "below_conduction_band_eV": 1.85}, {"charges": "0/-2", "above_valence_band_eV": 2.56, "below_conduction_band_eV": 0.07}], "formation_energy_with_fermi_level_at_valence_band_top_eV": {"+2": 1.79, "+1": 2.08, "0": 2.85, "-1": 5.62, "-2": 7.96}, "formation_energy_with_fermi_level_in_mid_gap_eV": 2.85, "growth_for_these_energies": {"chemical_potentials_from_elements_at_0_K_eV": {"La": -2.08, "Ga": -0.48}, "in_equilibrium_with": ["solid LaN from our own calculations", "solid LaGaN (structure by analogy)"]}, "unpaired_electrons": {"+2": 0, "+1": 1, "0": 0, "-2": 0}, "capture_of_a_carrier": {"charge_before": 1, "captures": "electron", "zero_phonon_line_eV": 1.85, "relaxation_energy_eV": 0.48, "mean_phonon_energy_meV": 48, "huang_rhys_factor": 10.0, "classical_barrier_to_nonradiative_capture_eV": 0.98, "emission_peak_if_radiative_eV": 1.37, "emission_width_at_300_K_eV": 0.42}}, "structure": {"cell": {"a": 5.714, "b": 10.932, "c": 11.993, "beta": 93.48}, "sites": [["La", "8f", 0.2391, 0.1053, 0.4252], ["La", "8f", 0.2395, 0.2068, 0.8491], ["Ga", "8f", 0.2308, 0.4985, 0.3372], ["N", "4e", 0, 0.5982, 0.25], ["N", "4e", 0, 0.9926, 0.25], ["N", "8f", 0.1741, 0.3229, 0.3703], ["N", "8f", 0.2176, 0.1005, 0.0286]], "relaxed_in": "r²SCAN", "starting_structure": "a calculated one from the Materials Project"}, "ground_state": {"method": "r²SCAN", "program": "our DFT code", "energy_above_hull_meV_per_atom": 0, "magnetic_order": "none"}, "notes_on_the_results": {"notes": ["Aligned by the mean electrostatic potential, HSE06's valence-band top lies 0.45 eV below r²SCAN's, and its conduction-band bottom 0.09 eV above r²SCAN's, whose gap is 2.08 eV with the supercell's settings. Unless it is said below, a deep level stays put while those edges move, so its depth changes by that edge's shift.", "The level (0/−2) takes more than one electron at once (negative U), and there the charge −1 lies 0.21 eV higher.", "At a charge of 0, it has 4 N at 2.21 to 2.30 Å, where Ga had 4 N at 1.91 to 1.99 Å. At a charge of +1, with one unpaired electron and 39% of the atoms' spin on one N, it has 4 N at 2.23 to 2.28 Å, where Ga had 4 N at 1.91 to 1.99 Å, and lies 0.3 Å off the site. At a charge of +2, it has 4 N at 2.19 to 2.24 Å, where Ga had 4 N at 1.91 to 1.99 Å, and lies 0.3 Å off the site. At a charge of −2, it has 4 N at 2.21 to 2.37 Å, where Ga had 4 N at 1.91 to 1.99 Å, and lies 0.3 Å off the site, and one N atom has moved 0.8 Å off its site.", "By these energies the crystal can't form from N₂ at 1000 K and 1 bar (−1.03 eV for N), so the growth that needs the least of that gas is taken, whether or not it is the best.", "At a charge of +1 the defect can capture an electron from the conduction-band bottom, which frees 1.85 eV. The atoms then move, by 2.5 amu^½ Å in mass-weighted distance, and give 0.48 eV to phonons, so the emission peaks at 1.37 eV. Of that relaxation, 0.18 eV is the correction for the cell's size, mostly for the ions' polarisation beyond it. The motion and its forces are only those within the cell. By the forces that set off that motion, the phonons' mean energy is 48 meV, and so the Huang–Rhys factor is 10.0. That makes the band 0.36 eV wide at half its height in the cold, and 0.42 eV at 300 K. The two states' parabolas cross 0.98 eV up, which is the classical barrier to capture without light. Any error in HSE06's gap passes into these energies. Stiff modes rule the phonons' mean energy, so the Huang–Rhys factor is a lower bound. In our tests in GaN, this method's emission peaks were 0.15 to 0.9 eV too low.", "Where La has a partly filled d or f shell, its levels are less sure, since r²SCAN misplaces such a shell. Much of the conduction-band bottom lies on La, whose 4f levels r²SCAN misplaces, so the defect's levels are less sure than usual. That near the valence-band top, and at so high a charge, (+2/+1) may not lie in the gap at all, given the error of the correction for the cell's size. That near the conduction-band bottom, and at so high a charge, (0/−2) may not lie in the gap at all, given the error of the correction for the cell's size.", "The supercell's shape and volume were held, and the strain around this La reaches its images, so the formation energies may be too high or too low.", "The level (+2/+1) lies inside r²SCAN's own valence band, and would leave the gap if it moved with that edge to HSE06's. The level (0/−2) lies inside r²SCAN's own conduction band, and would leave the gap if it moved with that edge to HSE06's. By this method, the last two electrons at a charge of −2 leave the spin as it was, and this La's bonds about as long. So they may be a pair that the perfect crystal would trap too, which wasn't calculated, and that charge may not be the defect's own. An electron that might trap itself beside it wasn't sought. This La has its usual valence at a charge of 0, so at −2 the last electrons may be trapped on the host's atoms beside it. This La has no valence electron left to give once the defect's charge is 0, so at +2 the further holes are on the host's atoms. Only the nearest neighbours are listed, so longer bonds may be left out. HSE06 often makes so wide a gap too narrow, by a few tenths of an eV or, in the widest, by over 2 eV, so levels may lie further from one edge or both than is given, and one just inside the true gap may be missed. The edges' error also passes into the formation energies of charged states, and of those with a shallow or localised carrier."], "on_the_method": {"known_error": "This sort of defect wasn't checked systematically, but donors' levels deeper than 0.1 eV were 0.4 eV from measured ones on average, and anion vacancies' 0.6 eV; formation energies were 0.5 eV off for Schottky and Frenkel pairs, nearly all in halides, and a like calculation of neutral oxygen vacancies was 0.8 eV off."}}, "run_times": {"this_property": ["Our DFT code, r²SCAN single point (24 atoms, 30 k-points): 16 s on 4 vCPUs (AMD EPYC).", "Our DFT code, HSE06 single point with band energies (24 atoms, 30 k-points, bands at 3 k-points): 4.5 min on 16 vCPUs (AMD EPYC).", "Our DFT code, r²SCAN single point with band energies (24 atoms, 75 k-points, bands at 4 k-points): 12 s on 16 vCPUs (AMD EPYC).", "Our DFT code, r²SCAN DFPT Γ-point phonons, permittivity and Born charges with their ground state (24 atoms, 48 k-points, further k-points of its own for the field's response): 1.7 min on 16 vCPUs (AMD EPYC).", "pydefect, finite-size charge corrections, 25 runs: 2 to 7 s each on 4 vCPUs, summing to 75 s.", "Its runs, timed or not, include those on the perfect crystal, and any on an element, but not those behind its hull of competing phases."]}}